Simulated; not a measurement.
{"series": "Ions by the loss of Cl from GeClₙ(OH), in the gas", "what_changes": "the number of Cl ligands, n", "about": "These values are gathered from the members' own records, and the series may have further members that aren't given here. A pair of members is compared in the methods that have both. The methods disagree on it if two put it in opposite orders, each by more than any stated margin, and it's otherwise too close to tell if one is within that margin. Signs are counted likewise. A percentage is null where the mean size is within the margin. Agreement between methods doesn't show that they're right.", "quantities": [{"quantity": "the threshold at 0 K of dissociative attachment, with the electron on what is lost, in eV", "methods_and_checks": ["A threshold is the least energy that an electron has to bring for the parts at rest, with no barrier or resonance calculated, and a negative one means that the step gives out energy. Single points in PySCF, in a triple-zeta basis with diffuse functions (quadruple zeta for CCSD(T)), on ωB97X-D3(BJ) structures, with a shared spin–orbit shift and, unless the value is vertical, zero-point energy. A member may never have been made. Each ion has the lowest form that any start reached. Other isomers weren't searched for, and may lie lower. Thresholds of attachment aren't checked against measurements."], "members": [{"member": "e⁻ + GeCl(OH) → Ge(OH) + Cl⁻", "ωB97M-V": 0.72, "PBE0-D3(BJ)": 0.76, "r²SCAN-D4": 0.76, "B2GP-PLYP-D3(BJ)": 0.75, "CCSD(T)": 0.73}, {"member": "e⁻ + GeCl2(OH) → GeCl(OH) + Cl⁻", "ωB97M-V": -1.82, "PBE0-D3(BJ)": -1.59, "r²SCAN-D4": -1.54, "B2GP-PLYP-D3(BJ)": -1.72, "CCSD(T)": -1.76}, {"member": "e⁻ + GeCl3(OH) → GeCl2(OH) + Cl⁻", "ωB97M-V": 0.28, "PBE0-D3(BJ)": 0.29, "r²SCAN-D4": 0.21, "B2GP-PLYP-D3(BJ)": 0.35, "CCSD(T)": 0.41}], "agreement": {"margin": 0.05, "all methods": {"on_each_member's_sign": {"agree": 3, "disagree": 0}, "on_each_pair's_order": {"agree": 3, "disagree": 0}}, "PBE0-D3(BJ) against ωB97M-V": {"on_each_member's_sign": {"agree": 3, "disagree": 0}, "on_each_pair's_order": {"agree": 3, "disagree": 0}, "mean_difference": 0.0933, "mean_absolute_difference_as_percent_of_the_mean_size": 9.9, "mean_absolute_difference_in_changes_between_members_as_percent_of_their_mean_size": 8.7}, "r²SCAN-D4 against ωB97M-V": {"on_each_member's_sign": {"agree": 3, "disagree": 0}, "on_each_pair's_order": {"agree": 3, "disagree": 0}, "mean_difference": 0.0833, "mean_absolute_difference_as_percent_of_the_mean_size": 13.8, "mean_absolute_difference_in_changes_between_members_as_percent_of_their_mean_size": 13.8}, "B2GP-PLYP-D3(BJ) against ωB97M-V": {"on_each_member's_sign": {"agree": 3, "disagree": 0}, "on_each_pair's_order": {"agree": 3, "disagree": 0}, "mean_difference": 0.0667, "mean_absolute_difference_as_percent_of_the_mean_size": 7.1, "mean_absolute_difference_in_changes_between_members_as_percent_of_their_mean_size": 2.8}, "CCSD(T) against ωB97M-V": {"on_each_member's_sign": {"agree": 3, "disagree": 0}, "on_each_pair's_order": {"agree": 3, "disagree": 0}, "mean_difference": 0.0667, "mean_absolute_difference_as_percent_of_the_mean_size": 7.1, "mean_absolute_difference_in_changes_between_members_as_percent_of_their_mean_size": 4.7}}}, {"quantity": "the threshold at 0 K of dissociative ionisation, in eV", "methods_and_checks": ["A threshold is the least energy that an electron has to bring for the parts at rest, with no barrier or resonance calculated, and a negative one means that the step gives out energy. Single points in PySCF, in a triple-zeta basis with diffuse functions (quadruple zeta for CCSD(T)), on ωB97X-D3(BJ) structures, with a shared spin–orbit shift and, unless the value is vertical, zero-point energy. A member may never have been made. Each ion has the lowest form that any start reached. Other isomers weren't searched for, and may lie lower. The check that follows covers only the members that are marked as within it. On 16 measured thresholds of dissociative ionisation (of halomethanes, three hydrides and three carbonyls), ωB97M-V is off by a mean of 0.25 eV (2.1%), which passes the limit of 3% that was set beforehand, as do its trends."], "members": [{"member": "e⁻ + GeCl(OH) → Ge(OH)⁺ + Cl + 2 e⁻", "ωB97M-V": 11.07, "PBE0-D3(BJ)": 11.2, "r²SCAN-D4": 11.3, "B2GP-PLYP-D3(BJ)": 11.07, "CCSD(T)": 11.12}, {"member": "e⁻ + GeCl2(OH) → GeCl(OH)⁺ + Cl + 2 e⁻", "ωB97M-V": 11.77, "PBE0-D3(BJ)": 11.81, "r²SCAN-D4": 11.86, "B2GP-PLYP-D3(BJ)": 11.75, "CCSD(T)": 11.81}, {"member": "e⁻ + GeCl3(OH) → GeCl2(OH)⁺ + Cl + 2 e⁻", "ωB97M-V": 12.1, "PBE0-D3(BJ)": 12.09, "r²SCAN-D4": 12.13, "B2GP-PLYP-D3(BJ)": 12.06, "CCSD(T)": 12.12}], "agreement": {"margin": 0.05, "all methods": {"on_each_member's_sign": {"agree": 3, "disagree": 0}, "on_each_pair's_order": {"agree": 3, "disagree": 0}}, "PBE0-D3(BJ) against ωB97M-V": {"on_each_member's_sign": {"agree": 3, "disagree": 0}, "on_each_pair's_order": {"agree": 3, "disagree": 0}, "mean_difference": 0.0533, "mean_absolute_difference_as_percent_of_the_mean_size": 0.5, "mean_absolute_difference_in_changes_between_members_as_percent_of_their_mean_size": 13.6}, "r²SCAN-D4 against ωB97M-V": {"on_each_member's_sign": {"agree": 3, "disagree": 0}, "on_each_pair's_order": {"agree": 3, "disagree": 0}, "mean_difference": 0.117, "mean_absolute_difference_as_percent_of_the_mean_size": 1.0, "mean_absolute_difference_in_changes_between_members_as_percent_of_their_mean_size": 19.4}, "B2GP-PLYP-D3(BJ) against ωB97M-V": {"on_each_member's_sign": {"agree": 3, "disagree": 0}, "on_each_pair's_order": {"agree": 3, "disagree": 0}, "mean_difference": -0.02, "mean_absolute_difference_as_percent_of_the_mean_size": 0.2, "mean_absolute_difference_in_changes_between_members_as_percent_of_their_mean_size": 3.9}, "CCSD(T) against ωB97M-V": {"on_each_member's_sign": {"agree": 3, "disagree": 0}, "on_each_pair's_order": {"agree": 3, "disagree": 0}, "mean_difference": 0.0367, "mean_absolute_difference_as_percent_of_the_mean_size": 0.3, "mean_absolute_difference_in_changes_between_members_as_percent_of_their_mean_size": 2.9}}}, {"quantity": "the threshold at 0 K of dissociative attachment, with the electron on what remains, in eV", "methods_and_checks": ["A threshold is the least energy that an electron has to bring for the parts at rest, with no barrier or resonance calculated, and a negative one means that the step gives out energy. Single points in PySCF, in a triple-zeta basis with diffuse functions (quadruple zeta for CCSD(T)), on ωB97X-D3(BJ) structures, with a shared spin–orbit shift and, unless the value is vertical, zero-point energy. A member may never have been made. Each ion has the lowest form that any start reached. Other isomers weren't searched for, and may lie lower. Thresholds of attachment aren't checked against measurements."], "members": [{"member": "e⁻ + GeCl(OH) → Ge(OH)⁻ + Cl", "ωB97M-V": 3.77, "PBE0-D3(BJ)": 3.62, "r²SCAN-D4": 3.59, "B2GP-PLYP-D3(BJ)": 3.71, "CCSD(T)": 3.64}, {"member": "e⁻ + GeCl2(OH) → GeCl(OH)⁻ + Cl", "ωB97M-V": 1.02, "PBE0-D3(BJ)": 1.1, "r²SCAN-D4": 1.17, "B2GP-PLYP-D3(BJ)": 1.05, "CCSD(T)": 1.0}, {"member": "e⁻ + GeCl3(OH) → GeCl2(OH)⁻ + Cl", "ωB97M-V": 0.29, "PBE0-D3(BJ)": 0.4, "r²SCAN-D4": 0.4, "B2GP-PLYP-D3(BJ)": 0.36, "CCSD(T)": 0.4}], "agreement": {"margin": 0.05, "all methods": {"on_each_member's_sign": {"agree": 3, "disagree": 0}, "on_each_pair's_order": {"agree": 3, "disagree": 0}}, "PBE0-D3(BJ) against ωB97M-V": {"on_each_member's_sign": {"agree": 3, "disagree": 0}, "on_each_pair's_order": {"agree": 3, "disagree": 0}, "mean_difference": 0.0133, "mean_absolute_difference_as_percent_of_the_mean_size": 6.7, "mean_absolute_difference_in_changes_between_members_as_percent_of_their_mean_size": 7.5}, "r²SCAN-D4 against ωB97M-V": {"on_each_member's_sign": {"agree": 3, "disagree": 0}, "on_each_pair's_order": {"agree": 3, "disagree": 0}, "mean_difference": 0.0267, "mean_absolute_difference_as_percent_of_the_mean_size": 8.7, "mean_absolute_difference_in_changes_between_members_as_percent_of_their_mean_size": 9.5}, "B2GP-PLYP-D3(BJ) against ωB97M-V": {"on_each_member's_sign": {"agree": 3, "disagree": 0}, "on_each_pair's_order": {"agree": 3, "disagree": 0}, "mean_difference": 0.0133, "mean_absolute_difference_as_percent_of_the_mean_size": 3.1, "mean_absolute_difference_in_changes_between_members_as_percent_of_their_mean_size": 3.7}, "CCSD(T) against ωB97M-V": {"on_each_member's_sign": {"agree": 3, "disagree": 0}, "on_each_pair's_order": {"agree": 3, "disagree": 0}, "mean_difference": -0.0133, "mean_absolute_difference_as_percent_of_the_mean_size": 5.1, "mean_absolute_difference_in_changes_between_members_as_percent_of_their_mean_size": 6.9}}}]}